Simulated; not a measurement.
{"property": "hyperfine couplings of a paramagnetic defect, as ESR and ENDOR would see them", "host": "wurtzite GaN", "formula": "GaN", "defect": "N on a site of Ga", "symbol": "N_Ga", "charge": -2, "spin_S": "1", "method": "Every coupling is calculated by DFT, and not measured, in the plane-wave PAW program VASP 6.6.1 (a patched build), with the tensors as in Szász, Hornos, Marsman and Gali (Phys. Rev. B 88, 075202). Each is under its method's name: the screened hybrid HSE06; DD-PBE0, an unscreened hybrid with a share of 1/ε∞ = 0.184 of exact exchange (with ε∞ from r²SCAN in our DFT code); the meta-GGA r²SCAN; or the GGA PBEsol. With less exact exchange a trapped carrier tends to spread further. The cell has 156 sites, on r²SCAN's lattice from our DFT code, with one mean-value k-point, a cutoff of 405 eV and the PAW files Ga_d_GW and N. The starting structure and the spin came from an earlier search over sites, shapes and spins, in r²SCAN and HSE06 in our DFT code. HSE06 relaxed it at that spin, aiming at forces under 0.05 eV/Å. Each method was then made self-consistent at that one structure and spin, from HSE06's orbitals. To show the one k-point's error, which is probably smaller in the hybrids, PBEsol was also run on a 2×2×2 Monkhorst–Pack mesh. The contact term includes VASP's perturbative term for the core's polarisation at N, which VASP finds with a GGA's potential in every method. It leaves out the frozen core's polarisation at Ga. The calculation is scalar-relativistic, with no spin–orbit coupling, and so has no g shift and no orbital term. It has no vibrations either. Nuclear spins, moments and abundances are from EasySpin's table, after Stone (IAEA INDC(NDS)-0658 and 0650).", "lab_check": "For nuclei other than transition-metal guests' own, the method passed its check against 73 measured couplings of 45 centres: HSE06's median error in a coupling's size was 7%, with 65 within 30%. DD-PBE0's was 7%, r²SCAN's 10% and PBEsol's 19%. HSE06's median error in 16 measured quadrupole couplings' sizes was 8%, and 58 of 71 centres had the point group of their source's model. Signs weren't checked, and many of the measured values were read from abstracts or from others' tables. Another 8 measured centres have no finished calculation.", "known_error": "In tests in HSE06 on a few centres, the largest coupling of the atom with the most spin changed by up to 7% in a cell twice as large (5 centres, in SiC, AlN, Si₃N₄ and HfO₂), by up to 3% with a higher cutoff and finer grids (9 centres), and by under 1% when relaxed further (10). In the first two of those tests, weaker couplings changed by up to 11% and 6%. All of those were at the Γ point. For five more centres in smaller cells of InGaZnO₄, In₂O₃ and ZnO, three of them at a mean-value point, the higher cutoff and finer grids changed none by over 4%. In narrower gaps the spin reaches further, and the errors are larger: for Se⁺ in Si, in PBEsol, 512 sites on a mesh changed the nearest Si's coupling by about 20%, and a weaker one by over a factor of two. Each PAW file was tested on a few small radicals or free ions, against all-electron X2C in PySCF in the same functional, with the coupling's operator by our own code. Each isotope below has VASP's error in a for the worst test with s-like spin, and for the worst with pure p or d spin, whose a comes from polarisation alone, where there was such a test. Those errors are percentages of the all-electron HSE06 value, and a positive one lies on the side away from zero. With p or d spin, much of r²SCAN's and PBEsol's difference from HSE06 in a is this error in the core's treatment, so b and the atoms' spins compare the functionals more fairly. The field gradients weren't tested in that way. Quadrupole couplings of B, Zn, Ga, Ge and In may be somewhat off. Searching 47 defects again, with three times the random moves, found a state that was over 0.1 eV lower at 5 of their 154 stable charges (3%), all in oxides.", "definitions": "Couplings are for H = S·A·I, with the state's whole spin S, and include the sign of the isotope's magnetic moment. The isotropic part a is the contact term. The axial part b is half of the dipolar principal value of largest size, so an axial tensor has a + 2b along its axis and a − b across it. At g = 2, 28.0 MHz splits a line by 1 mT. Vzz is the electric field gradient's principal value of largest size, and η is |Vxx − Vyy|/|Vzz|. In the methods other than HSE06, b and Vzz are from the principal values whose axes lie nearest to HSE06's. An atom's spin is the net spin, in electrons, of all the space that is nearer to it than to any other atom, so a vacancy's is shared among its neighbours. The parts by angular momentum are those within its PAW sphere, which misses much of a diffuse orbital and can take in some of a neighbour's. Places are in Å from the defect's middle. They and the axes are in the Cartesian frame of the primitive cell below. A small v is a vacancy.", "notes": ["The search left doubts about this state, such as whether the rearranged host holds its carrier as much as the defect does, or whether it's the lowest.", "Another state, with S = 0, was relaxed too, and in HSE06 lies 0.08 eV above this one, which is too close to tell which is the ground state."], "structure_in_HSE06": {"in_words": "One N lies 0.82 Å from a 4-fold site of N, with 1 N at 1.27 Å and 1 Ga at 1.91 Å. A 4-fold site of Ga is empty, 1.55 Å from the N. Of the host's other atoms, these have drawn apart: Ga–N from 1.95 to 2.67 Å. A host's atom between the sites, with an empty site beside it, has sometimes just swung aside, with its bonds whole.", "atoms_as_element_x_y_z_spin": ["N -0.49 -0.59 -0.08 1.05", "N -1.30 0.04 -0.82 0.57", "Ga -1.01 -2.40 0.22 0.05", "N 0.49 2.60 -0.61 0.01", "N 2.28 -0.45 -0.64 0.03", "N 0.49 0.59 2.31 0.04", "Ga -2.83 0.73 0.09 0.04", "Ga -1.10 -0.25 -2.71 0.05"]}, "spin_on_all_atoms_by_element": {"HSE06": {"Ga": 0.17, "N": 1.83}, "DD-PBE0": {"Ga": 0.18, "N": 1.82}, "r²SCAN": {"Ga": 0.18, "N": 1.82}, "PBEsol": {"Ga": 0.22, "N": 1.78}, "PBEsol on the mesh": {"Ga": 0.22, "N": 1.78}}, "isotopes": {"¹⁴N": {"I": "1", "γ/2π_MHz/T": 3.078, "Q_barn": 0.02044, "natural_abundance_percent": 99.632, "tests_on_radicals": {"with s-like spin": {"all_electron_a_in_HSE06_MHz": 127, "VASP's_error_percent": {"HSE06": 2, "r²SCAN": 13, "PBEsol": 5}}, "with pure p spin": {"all_electron_a_in_HSE06_MHz": 26.2, "VASP's_error_percent": {"HSE06": 6, "r²SCAN": 67, "PBEsol": 22}}, "VASP's_error_in_b_in_HSE06_percent": 3}}, "⁶⁹Ga": {"I": "3/2", "γ/2π_MHz/T": 10.248, "Q_barn": 0.171, "natural_abundance_percent": 60.108, "tests_on_radicals": {"with s-like spin": {"all_electron_a_in_HSE06_MHz": 1783, "VASP's_error_percent": {"HSE06": -1, "r²SCAN": -3, "PBEsol": 0}}, "with pure p spin": {"all_electron_a_in_HSE06_MHz": -310, "VASP's_error_percent": {"HSE06": 22, "r²SCAN": 31, "PBEsol": 5}}, "VASP's_error_in_b_in_HSE06_percent": -2}}}, "about_the_shells": "No symmetry was imposed on the runs. The approximate point group has those of the crystal's operations that keep the nearby atoms within 0.07 Å (0.2 Å in a flexible network, if its bonds match), and the main spins and their couplings within 15%, in HSE06 or on a mesh if one was run. Spins and tensors are averaged over it, since the supercell and its k-point often have less symmetry than the defect. Where they split like nuclei by more than that, the group found is too low. A shell is the nuclei of one element that lie about as far from the defect's middle and whose principal values match within about 5% of the largest, by symmetry or by chance. Its values are their mean, and its place, neighbours and axis are those of one of them. Only the defect's own atoms, those with the most spin and the most strongly coupled are given, and none that lies nearly as close to the defect's image in the next cell. The values are for one frozen structure, whose spin can be gathered on fewer atoms than ESR finds. A real centre that hops or tunnels between like distortions shows their average, and one on another of the host's sites may differ.", "approximate_point_group": "C1", "shells": [{"nucleus": "¹⁴N", "count": 1, "role": "the defect's own and the one with the most spin in HSE06", "place_Å": "-0.49 -0.59 -0.08", "neighbours": "1 N at 1.27 Å and 1 Ga at 1.91 Å", "spin_on_each_atom": {"HSE06": 1.049, "DD-PBE0": 1.029, "r²SCAN": 1.021, "PBEsol": 0.945, "PBEsol on the mesh": 0.946}, "spin_in_its_sphere_in_HSE06": {"s": 0.036, "p": 0.718}, "isotropic_a_MHz": {"HSE06": 35.0, "DD-PBE0": 33.0, "r²SCAN": 48.8, "PBEsol": 29.4, "PBEsol on the mesh": 29.6}, "core's_part_of_a_in_HSE06_MHz": -28.4, "axial_b_MHz": {"HSE06": -14.9, "DD-PBE0": -14.6, "r²SCAN": -14.8, "PBEsol": -13.0, "PBEsol on the mesh": -13.0}, "principal_values_in_HSE06_MHz": [59.8, 40.0, 5.09], "axis_of_b_in_HSE06": "-0.51 0.64 -0.57", "quadrupole_coupling_eQVzz/h_MHz": {"HSE06": -0.69, "DD-PBE0": -0.66, "r²SCAN": -0.68, "PBEsol": -0.48, "PBEsol on the mesh": -0.49}, "η_in_HSE06": 0.09}, {"nucleus": "⁶⁹Ga", "count": 1, "place_Å": "-1.01 -2.40 0.22", "from_the_nearest_atom_with_the_most_spin_Å": 1.91, "neighbours": "4 N at 1.91 to 1.93 Å", "spin_on_each_atom": {"HSE06": 0.054, "DD-PBE0": 0.056, "r²SCAN": 0.054, "PBEsol": 0.061, "PBEsol on the mesh": 0.061}, "spin_in_its_sphere_in_HSE06": {"s": 0.019, "p": 0.04, "d": 0.014}, "isotropic_a_MHz": {"HSE06": 178, "DD-PBE0": 186, "r²SCAN": 197, "PBEsol": 218, "PBEsol on the mesh": 222}, "axial_b_MHz": {"HSE06": 16.1, "DD-PBE0": 16.3, "r²SCAN": 15.7, "PBEsol": 16.3, "PBEsol on the mesh": 16.3}, "principal_values_in_HSE06_MHz": [210, 163, 161], "axis_of_b_in_HSE06": "0.09 0.96 -0.28", "quadrupole_coupling_eQVzz/h_MHz": {"HSE06": 26.9, "DD-PBE0": 26.4, "r²SCAN": 25.7, "PBEsol": 24.5, "PBEsol on the mesh": 24.5}, "η_in_HSE06": 0.43}, {"nucleus": "⁶⁹Ga", "count": 1, "place_Å": "-2.83 0.73 0.09", "from_the_nearest_atom_with_the_most_spin_Å": 2.69, "neighbours": "4 N at 1.91 to 1.93 Å", "spin_on_each_atom": {"HSE06": 0.045, "DD-PBE0": 0.046, "r²SCAN": 0.046, "PBEsol": 0.051, "PBEsol on the mesh": 0.051}, "spin_in_its_sphere_in_HSE06": {"s": 0.016, "p": 0.032, "d": 0.011}, "isotropic_a_MHz": {"HSE06": 146, "DD-PBE0": 151, "r²SCAN": 163, "PBEsol": 168, "PBEsol on the mesh": 170}, "axial_b_MHz": {"HSE06": 11.7, "DD-PBE0": 11.9, "r²SCAN": 11.7, "PBEsol": 12.2, "PBEsol on the mesh": 12.1}, "principal_values_in_HSE06_MHz": [169, 135, 133], "axis_of_b_in_HSE06": "0.80 -0.43 -0.43", "quadrupole_coupling_eQVzz/h_MHz": {"HSE06": 19.1, "DD-PBE0": 19.1, "r²SCAN": 18.3, "PBEsol": 18.7, "PBEsol on the mesh": 18.7}, "η_in_HSE06": 0.63}, {"nucleus": "⁶⁹Ga", "count": 1, "place_Å": "-1.10 -0.25 -2.71", "from_the_nearest_atom_with_the_most_spin_Å": 2.72, "neighbours": "4 N at 1.91 to 1.94 Å", "spin_on_each_atom": {"HSE06": 0.049, "DD-PBE0": 0.05, "r²SCAN": 0.05, "PBEsol": 0.056, "PBEsol on the mesh": 0.056}, "spin_in_its_sphere_in_HSE06": {"s": 0.015, "p": 0.031, "d": 0.014}, "isotropic_a_MHz": {"HSE06": 136, "DD-PBE0": 141, "r²SCAN": 153, "PBEsol": 161, "PBEsol on the mesh": 160}, "axial_b_MHz": {"HSE06": 10.8, "DD-PBE0": 11.0, "r²SCAN": 10.6, "PBEsol": 10.9, "PBEsol on the mesh": 11.0}, "principal_values_in_HSE06_MHz": [158, 127, 124], "axis_of_b_in_HSE06": "-0.15 0.07 0.99", "quadrupole_coupling_eQVzz/h_MHz": {"HSE06": 22.9, "DD-PBE0": 22.9, "r²SCAN": 22.4, "PBEsol": 22.5, "PBEsol on the mesh": 22.5}, "η_in_HSE06": 0.6}, {"nucleus": "¹⁴N", "count": 1, "place_Å": "-1.30 0.04 -0.82", "from_the_nearest_atom_with_the_most_spin_Å": 1.27, "neighbours": "1 N at 1.27 Å and 2 Ga at 1.91 to 1.92 Å", "spin_on_each_atom": {"HSE06": 0.566, "DD-PBE0": 0.561, "r²SCAN": 0.553, "PBEsol": 0.53, "PBEsol on the mesh": 0.531}, "spin_in_its_sphere_in_HSE06": {"s": 0.012, "p": 0.352}, "isotropic_a_MHz": {"HSE06": 8.94, "DD-PBE0": 7.81, "r²SCAN": 16.8, "PBEsol": 5.37, "PBEsol on the mesh": 5.27}, "core's_part_of_a_in_HSE06_MHz": -14.6, "axial_b_MHz": {"HSE06": 9.09, "DD-PBE0": 8.87, "r²SCAN": 9.03, "PBEsol": 7.77, "PBEsol on the mesh": 7.79}, "principal_values_in_HSE06_MHz": [27.1, -6.08, 5.77], "axis_of_b_in_HSE06": "0.58 0.81 0.09", "quadrupole_coupling_eQVzz/h_MHz": {"HSE06": -1.51, "DD-PBE0": -1.56, "r²SCAN": -1.56, "PBEsol": -1.64, "PBEsol on the mesh": -1.65}, "η_in_HSE06": 0.78}, {"nucleus": "⁶⁹Ga", "count": 1, "place_Å": "-1.06 -0.33 2.64", "from_the_nearest_atom_with_the_most_spin_Å": 2.79, "neighbours": "4 N at 1.84 to 2.01 Å", "spin_on_each_atom": {"HSE06": 0.002, "DD-PBE0": 0.003, "r²SCAN": 0.002, "PBEsol": 0.004, "PBEsol on the mesh": 0.004}, "spin_in_its_sphere_in_HSE06": {"s": -0.001, "p": -0.002, "d": 0.002}, "isotropic_a_MHz": {"HSE06": -11.4, "DD-PBE0": -10.7, "r²SCAN": -10.5, "PBEsol": -7.59, "PBEsol on the mesh": -7.82}, "axial_b_MHz": {"HSE06": 0.69, "DD-PBE0": 0.69, "r²SCAN": 0.65, "PBEsol": 0.77, "PBEsol on the mesh": 0.79}, "principal_values_in_HSE06_MHz": [-12.1, -12.0, -9.99], "axis_of_b_in_HSE06": "0.22 0.00 0.97", "quadrupole_coupling_eQVzz/h_MHz": {"HSE06": -34.5, "DD-PBE0": -34.0, "r²SCAN": -33.1, "PBEsol": -32.1, "PBEsol on the mesh": -32.1}, "η_in_HSE06": 0.14}, {"nucleus": "⁶⁹Ga", "count": 1, "place_Å": "-5.91 0.60 0.08", "from_the_nearest_atom_with_the_most_spin_Å": 5.55, "neighbours": "4 N at 1.93 to 1.96 Å", "spin_on_each_atom": {"HSE06": 0.003, "DD-PBE0": 0.003, "r²SCAN": 0.003, "PBEsol": 0.004, "PBEsol on the mesh": 0.004}, "spin_in_its_sphere_in_HSE06": {"s": 0.001, "p": 0.001}, "isotropic_a_MHz": {"HSE06": 7.92, "DD-PBE0": 8.84, "r²SCAN": 10.7, "PBEsol": 13.5, "PBEsol on the mesh": 13.3}, "axial_b_MHz": {"HSE06": 0.56, "DD-PBE0": 0.59, "r²SCAN": 0.64, "PBEsol": 0.7, "PBEsol on the mesh": 0.71}, "principal_values_in_HSE06_MHz": [9.03, 7.45, 7.29], "axis_of_b_in_HSE06": "0.73 -0.59 -0.35", "quadrupole_coupling_eQVzz/h_MHz": {"HSE06": -4.78, "DD-PBE0": -4.73, "r²SCAN": -4.62, "PBEsol": -4.45, "PBEsol on the mesh": -4.43}, "η_in_HSE06": 0.72}, {"nucleus": "⁶⁹Ga", "count": 1, "place_Å": "0.53 -4.98 0.09", "from_the_nearest_atom_with_the_most_spin_Å": 4.51, "neighbours": "4 N at 1.91 to 1.95 Å", "spin_on_each_atom": {"HSE06": 0.003, "DD-PBE0": 0.003, "r²SCAN": 0.003, "PBEsol": 0.004, "PBEsol on the mesh": 0.004}, "spin_in_its_sphere_in_HSE06": {"s": 0.001, "p": 0.002, "d": 0.001}, "isotropic_a_MHz": {"HSE06": 7.39, "DD-PBE0": 8.1, "r²SCAN": 8.99, "PBEsol": 10.9, "PBEsol on the mesh": 11.2}, "axial_b_MHz": {"HSE06": 0.72, "DD-PBE0": 0.75, "r²SCAN": 0.8, "PBEsol": 0.85, "PBEsol on the mesh": 0.86}, "principal_values_in_HSE06_MHz": [8.84, 6.79, 6.55], "axis_of_b_in_HSE06": "0.15 0.91 -0.38", "quadrupole_coupling_eQVzz/h_MHz": {"HSE06": 8.18, "DD-PBE0": 8.16, "r²SCAN": 8.1, "PBEsol": 8.08, "PBEsol on the mesh": 8.06}, "η_in_HSE06": 0.5}], "zero_field_splitting": {"about": "It's for H = D(Sz² − S(S+1)/3) + E(Sx² − Sy²), and has only the electrons' magnetic dipole interaction, in one spin-polarised determinant. That leaves out spin–orbit coupling, which matters beside heavier atoms, or where two spins share one atom or a diatomic. It isn't corrected for spin contamination, which can change it by tens of per cent. A D or an E under about 150 MHz can be wholly the supercell's, and where E is near D/3, D's sign means little. Unless symmetry makes it zero, a small E beside a large D is rough, and is given only as a bound. It missed its check against 8 measured centres in diamond, SiC and h-BN: HSE06's median error in D's size was 42%, with 6 too large, and PBEsol's was 23%.", "D_MHz": {"HSE06": 22215, "DD-PBE0": 21253, "r²SCAN": 22024, "PBEsol": 17153}, "size_of_E_MHz": {"HSE06": 703, "r²SCAN": 756}, "axis_in_HSE06": "-0.54 0.62 -0.57"}, "agreement_between_methods": {"about": "Each is against HSE06. The overlap is 1 − Σ|s − s′|/Σ(|s| + |s′|) over all atoms, and is 1 where their spins are the same. The counts and the mean are over the shells above that have a principal value of 5 MHz or more in HSE06, and the mean is of the changes' sizes, in the principal value whose axis lies nearest to that of HSE06's largest.", "DD-PBE0": {"overlap_of_the_atoms'_spins": 0.99, "shells_with_the_same_sign_of_a": "8 of 8", "same_strongest_shell": true, "mean_change_in_the_largest_principal_value_percent": 6}, "r²SCAN": {"overlap_of_the_atoms'_spins": 0.98, "shells_with_the_same_sign_of_a": "8 of 8", "same_strongest_shell": true, "mean_change_in_the_largest_principal_value_percent": 17}, "PBEsol": {"overlap_of_the_atoms'_spins": 0.93, "shells_with_the_same_sign_of_a": "8 of 8", "same_strongest_shell": true, "mean_change_in_the_largest_principal_value_percent": 28}}, "host_crystal": {"space_group": "P6_3mc", "primitive_cell_Å": ["3.1839 0.0000 0.0000", "-1.5920 2.7574 0.0000", "0.0000 0.0000 5.1846"], "supercell_matrix": [[3, -1, 1], [-2, -3, 2], [1, -2, -2]], "nearest_image_Å": 12.6}, "run_times": ["a rough start in PBEsol or PBEsol+U, an HSE06 relaxation, and the couplings in HSE06 and then in the three other methods, and in PBEsol on a mesh, in VASP (156 atoms): 20,212 s on 32 vCPUs (Intel Xeon).", "a rough start in PBEsol or PBEsol+U and an HSE06 relaxation of the other state, in VASP (156 atoms): 10,313 s on 32 vCPUs (AMD EPYC)."]}